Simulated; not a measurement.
{"formula": "Sr6PtAs2N", "space_group": "P2_1/c", "property": "magnetic ground state among collinear orders", "method": {"name": "r²SCAN+rVV10", "program": "dft", "known_error": "On insulators without a U in our tests, it told rightly whether a magnet has a net moment or is an antiferromagnet in 124 of 135, missed measured ordered moments by 0.4 μB on average, and gave an order to 9 of 22 that really have none. Its competing phases and elements may have used any of our builds. Put on one zero, their energies agreed within 0.13 meV per atom in nine of ten, but about one magnetic run in fifty ended in another state."}, "notes": ["The moments are spins alone, and a site's is that within a sphere whose radius is about 0.4 of its atom's shortest bond.", "A label such as Sr1 counts that element's sites, in the structure's order.", "The values leave out spin–orbit coupling."], "caution": "Some of these results are doubtful; see the notes after them.", "structure": {"cell": {"a": 7.193, "b": 7.907, "c": 12.512, "beta": 124.12}, "sites": [["Sr", "4e", 0.1408, 0.1737, 0.4392], ["Sr", "4e", 0.2721, 0.7083, 0.4396], ["Sr", "4e", 0.3921, 0.0457, 0.2676], ["Pt", "2a", 0, 0, 0], ["As", "4e", 0.2157, 0.0892, 0.7505], ["N", "2d", 0.5, 0, 0.5]], "relaxed_in": "r²SCAN+rVV10", "starting_structure": "a calculated one from the Alexandria database"}, "values": {"magnetic_order": "antiferromagnetic", "kind_of_order_is_decided_in_this_method": true, "net_moment_μB_per_formula_unit": 0.0, "site_moments_μB": {"Sr1": [0.01, -0.01], "Sr2": [0.02, -0.02], "Sr3": [0.01, -0.01], "Pt": [0.03, -0.03], "As": [0.01, -0.01]}, "list_of_orders": [{"order": "spins opposed in all of the Pt–Pt pairs at 7.19 Å and half at 7.40 Å", "energy_meV_per_magnetic_atom": -5.1}, {"order": "the ground state's order (spins opposed in all of the Pt–Pt pairs at 7.19 Å and none at 7.40 Å)", "energy_meV_per_magnetic_atom": -3.3}, {"order": "spins opposed in all of the Pt–Pt pairs at 7.19 Å and all at 7.40 Å", "energy_meV_per_magnetic_atom": -3.2}, {"order": "spins opposed in none of the Pt–Pt pairs at 7.19 Å and half at 7.40 Å", "energy_meV_per_magnetic_atom": -0.6}, {"order": "parallel spins", "energy_meV_per_magnetic_atom": 0}]}, "ground_state": {"method": "r²SCAN+rVV10", "program": "dft", "energy_above_hull_meV_per_atom": 84}, "notes_on_the_results": {"notes": ["By their coarse meshes of k-points, the list's energies can be several meV off.", "Spins are opposed in all of the Pt–Pt pairs at 7.19 Å and in none at 7.40 Å. Each spin is spread over several atoms or lies between them. The spin density's absolute value adds up to 0.93 μB per formula unit, and the moments within atomic spheres, without their signs, to 0.13. The state that counts as parallel spins has a net moment of 1.00 μB per formula unit.", "This is the lowest state found from 25 collinear starts. The list's distances and energies, per Pt, are from rougher runs with fewer k-points, on the structure relaxed from parallel spins. With the full k-points, and relaxed only where that promised a gain, this state lies 3.9 meV per Pt below parallel spins. Relaxing this order promised next to no gain, so its structure is the one to which the parallel start relaxed. Most of the moment lies outside the spheres of the atoms that count as magnetic, so these energies aren't couplings between those atoms' spins. The list leaves out the starts that lost their opposed spins, or that were compared only on other k-points, and some higher states. With the full k-points, the start that is lowest in the list ends 0.6 meV per Pt above this order, before either is relaxed. On the structure relaxed from parallel spins, this order lies 3.9 meV per Pt below them with the full k-points, and 4.0 below them with a finer mesh.", "The ground state's band edges weren't searched for again with spin–orbit coupling, so its gap with that may be too wide."]}}